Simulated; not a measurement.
{"formula": "TlSbO2", "space_group": "C2/c", "property": "orbital make-up of the electronic states", "method": {"name": "r²SCAN+rVV10, with Löwdin's projections of the states", "program": "our DFT code", "known_error": "In our tests on 61 crystals, our DFT code and VASP agreed within 0.05 eV on a centre and 1 point on a share nine times in ten, but another choice of orbitals often changes a share by 10 to 60% of itself, and typically moves a centre by 0.1 eV, or by 0.3 for an early metal's d and 0.7 for a metal's p."}, "notes": ["Our DFT code projects the states on free atoms' orbitals, made orthogonal by Löwdin's method, and our own script averages over energy, so counts and shares are approximate.", "A shell's centre is the mean energy of the middle 80% of its filled states, over all its element's atoms, and its marks are the means around their 10% and 90% points. Its count includes its share of the bonds, so a formally empty shell has one too.", "What a shell has below the lowest energy that is counted, as in the 2s bands of N, O and F, is left out, so its count can be short.", "Energies are from the valence-band top, and states are counted down to −12 eV, or −17 for Tl 6s and Sb 5s. A shell may have gaps between its marks, so its centre is a mean and needn't be a level. Weight in a distant band can pull a mark far out, and the centre too.", "The shares of the highest filled and the lowest empty state are means over any states that are degenerate with them. Those within 0.3 eV can differ, since a flatter band nearby can outweigh that state.", "The rest of the states lies in shells that aren't named, such as most elements' outer s, or in no orbital, as between the atoms.", "These states are calculated without spin–orbit coupling, which would split Sb 5p and Tl 6p.", "The remaining notes are on the crystal's structure and ground state.", "The gap in r²SCAN+rVV10 is typically 20 to 30% too narrow, by our tests."], "structure": {"cell": {"a": 7.326, "b": 10.269, "c": 5.414, "beta": 128.6}, "sites": [["Tl", "4e", 0, 0.1462, 0.25], ["Sb", "4e", 0, 0.5888, 0.25], ["O", "8f", 0.2154, 0.4796, 0.2247]], "relaxed_in": "r²SCAN+rVV10", "starting_structure": "a calculated one from the Open Quantum Materials Database"}, "values": {"filled_shells": {"Tl 6s": {"electrons_per_atom": 1.7, "centre_eV": -3.97, "lower_mark_eV": -6.4, "upper_mark_eV": -1.1}, "Tl 6p": {"electrons_per_atom": 0.8, "centre_eV": -3.47, "lower_mark_eV": -6.5, "upper_mark_eV": -1.3}, "Sb 5s": {"electrons_per_atom": 1.4, "centre_eV": -7.24, "lower_mark_eV": -9.9, "upper_mark_eV": -1.3}, "Sb 5p": {"electrons_per_atom": 1.6, "centre_eV": -4.0, "lower_mark_eV": -6.2, "upper_mark_eV": -1.3}, "O 2p": {"electrons_per_atom": 5.0, "centre_eV": -3.65, "lower_mark_eV": -7.1, "upper_mark_eV": -1.5}}, "shares_within_0.3_eV_of_the_valence_band_top_percent": {"O 2p": 49, "Tl 6s": 18, "Sb 5s": 17, "Sb 5p": 11, "Tl 6p": 2, "the rest": 4}, "shares_within_0.3_eV_of_the_conduction_band_bottom_percent": {"Sb 5p": 39, "Tl 6p": 36, "O 2p": 4, "Tl 6s": 1, "the rest": 19}, "shares_of_the_highest_filled_state_percent": {"O 2p": 51, "Sb 5s": 19, "Tl 6s": 18, "Sb 5p": 7, "the rest": 4}, "shares_of_the_lowest_empty_state_percent": {"Sb 5p": 39, "Tl 6p": 38, "O 2p": 3, "the rest": 20}}, "ground_state": {"method": "r²SCAN+rVV10", "program": "our DFT code", "energy_above_hull_meV_per_atom": 10, "magnetic_order": "none"}, "notes_on_the_results": {"notes": ["The remaining notes are on the crystal's structure and ground state.", "The crystal lies 10 meV per atom above another structure of this formula, one from our own calculations in space group Pbcm."]}, "run_times": {"this_property": ["Our DFT code, r²SCAN+rVV10 single point with density of states (8 atoms, 6×6×6 k-mesh, 12×12×12 k-mesh for the density of states): 32 s on 16 vCPUs (Intel Xeon)."]}}